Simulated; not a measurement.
{"formula": "Rh4Ir2Pd", "space_group": "R-3m", "property": "Bader charges", "method": {"name": "r²SCAN, with Bader's analysis of the density", "program": "our DFT code", "known_error": "In our tests on over 100 crystals, our DFT code's and VASP's mean charges of an element differed by 0.01 e in the median, and by about 0.3 e at most, in perchlorates, where our DFT code's match a calculation with all the electrons."}, "notes": ["A Bader charge is not an oxidation state: in a salt it's usually smaller, and in an alloy it also counts how the atoms share the space.", "Our own script averages the atoms' charges, and gives any maximum of the density on a bond between two like atoms of a non-metal or metalloid to those atoms.", "Electrons between the atoms, as in an electride, count as an atom's unless the density has a maximum there.", "The values leave out spin–orbit coupling."], "structure": {"cell": {"a": 2.705, "c": 46.439}, "sites": [["Rh", "6c", 0, 0, 0.1428], ["Rh", "6c", 0, 0, 0.2844], ["Ir", "6c", 0, 0, 0.429], ["Pd", "3a", 0, 0, 0]], "relaxed_in": "r²SCAN", "starting_structure": "a calculated one from the Alexandria database"}, "values": {"mean_charges_e": {"Rh": 0.04, "Ir": -0.05, "Pd": -0.07}, "mean_basin_volumes_Å3": {"Rh": 13.7, "Ir": 14.5, "Pd": 14.3}}, "ground_state": {"method": "r²SCAN", "program": "our DFT code", "energy_above_hull_meV_per_atom": 28, "magnetic_order": "none"}, "run_times": {"this_property": ["Our DFT code, r²SCAN single point with Bader charges (7 atoms, 1,323 k-points): 21 s on 4 vCPUs (AMD EPYC)."]}}